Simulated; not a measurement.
{"formula": "EuTl3", "space_group": "Pm-3m", "property": "plasma frequency and Fermi velocity", "method": {"name": "r²SCAN", "program": "The DFT code and BoltzTraP2 26.3.1", "known_error": "In our tests on 28 metals, its plasma frequencies missed the measured ones by 13% in the median and were mostly too high, most of all in the magnets Fe and FeSn, at 1.7 and 2.6 times the measured."}, "notes": ["BoltzTraP2 interpolated the bands from 1540 irreducible k-points. The sums over the Fermi surface are at 300 K, without spin–orbit coupling. The plasma frequency is Drude's, unscreened. All electrons are taken to have one mean free path λ, which isn't calculated. Correlations that make electrons heavier are left out.", "These are the figures of the magnetic order that is given, and can change much with that order.", "The remaining notes are on the crystal's structure and ground state.", "r²SCAN puts Eu's filled 4f levels too high, which narrows the gap of a compound of divalent Eu or closes it, and its volume can be 5% too small.", "r²SCAN can choose the wrong magnetic order in a metal."], "values": {"plasma_frequency_eV": 6.15, "rms_fermi_velocity_1e5_m_per_s": 7.87, "resistivity_times_mean_free_path_1e-16_ohm_m2": 10.9}, "structure": {"cell": {"a": 4.851}, "sites": [["Eu", "1a", 0, 0, 0], ["Tl", "3c", 0, 0.5, 0.5]], "relaxed_in": "r²SCAN", "starting_structure": "a calculated one from the Materials Project"}, "ground_state": {"method": "r²SCAN", "program": "dft", "energy_above_hull_meV_per_atom": 0, "magnetic_order": "antiferromagnetic"}, "notes_on_the_results": {"notes": ["On their own k-mesh, these sums have 0.67 states per eV and atom at the Fermi level."]}, "run_times": {"this_property": ["r²SCAN single point with band energies, 12 runs (8 atoms, 1,024 k-points, spin-polarised): from 8 s (bands at 20 k-points) to 42 s (bands at 770 k-points) on 16 vCPUs (AMD EPYC), summing to 4.7 min.", "BoltzTraP2, band interpolation and Boltzmann transport, 6 runs (8 atoms, 14 bands): from 12 s (20 irreducible k-points) to 65 s (1,540 irreducible k-points) on 4 vCPUs (AMD EPYC), summing to 3.2 min.", "Together these used 88 vCPU-minutes."]}}